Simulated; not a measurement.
{"step": "H in the O vacancy + H on a nearby anion → the vacancy + H₂, in a cell of charge +2", "site": "a vacancy of O", "place": "2.1 Å into the amorphous Al₂O₃ from interface 2, amorphous In₃GaZn₂O₈ over amorphous Al₂O₃", "stack": "amorphous Al₂O₃ on amorphous In₃GaZn₂O₈", "series": ["the reactions of one O vacancy (at O73, a vacancy of O) in a stack of amorphous Al₂O₃ on amorphous In₃GaZn₂O₈, by the reagent", "the step H in the O vacancy + H on a nearby anion → the vacancy + H₂, in a cell of charge +2, at the O vacancy of amorphous Al₂O₃ in a stack of amorphous Al₂O₃ on amorphous In₃GaZn₂O₈, by its depth at interface 2, amorphous In₃GaZn₂O₈ over amorphous Al₂O₃", "H in the O vacancy + H on a nearby anion → the vacancy + H₂, in a cell of charge +2, at the vacancy that O73 leaves in a stack of amorphous Al₂O₃ on amorphous InGa₃Zn₂O₈, and in stacks made from the same glass, by the channel's share of In among In and Ga"], "model": "The clean cell has 270 atoms and is 11.0 × 11.0 Å in the plane. It repeats 15 Å of amorphous In₃GaZn₂O₈ and 12 Å of amorphous Al₂O₃, with no vacuum. The periodic stack has 15 Å of amorphous In₃GaZn₂O₈ and 12 Å of amorphous Al₂O₃, with two abrupt interfaces and no hydrogen. Both glasses were melted and quenched together, with walls to keep their cations from mixing, on the learned potential NEP89, and then annealed on the learned potential PET-MAD, while a restraint kept the layers from polarising along the normal. This one was chosen from 8 that r²SCAN relaxed, by their energies, gaps, built-in fields and odd coordinations. It was quenched as InGaZnO₄, and In then replaced half of the Ga, evenly in depth and on the sites with more neighbours. r²SCAN aged it by keeping whichever of 882 local disturbances lowered it, and relaxed its atoms and its period at a fixed area. The glass rearranged on that replacement, with atoms moving by up to 2.1 Å, so a site may have other neighbours than in the InGaZnO₄ stack. It is one model of many possible local structures.", "method": "Plane-wave PAW DFT in our DFT code, with waves that fade out about a cutoff of 510 eV and end at 561, the one k-point (¼, ¼, ¼) and 0.01 eV of Gaussian smearing. A model of springs sketched routes for this step, with its possible partners and the sides from which they meet. A learned potential followed those, and proposed 4 routes. The meta-GGA r²SCAN took a single point at each one's top, and relaxed the ends of each, with all atoms free in a fixed lattice. It ran a climbing-image nudged elastic band of five inner images on 2 of them, and the one with about the lowest top is given, with a preference for the named bonds and for low ends. The screened hybrid HSE06 then relaxed that route's ends and band again. The values in the double range-separated hybrid HISS are single points on HSE06's structures. A charge's periodic images are removed by this study's own solution of Komsa and Pasquarello's model for layered dielectrics. A band edge is the bulk's in the same functional, lined up by the potential in its layer. Every functional's start, top and end were solved with a search for lower electronic states. This is one step at one site of one model, and another mechanism can be lower. The energies have no vibrations, tunnelling or temperature.", "known_errors": "Against 10 measured activation energies of H₂'s reaction with dangling bonds and of the H's loss, with zero-point terms, HSE06 was 0.35 eV off on average (16% of their size). That missed our marks, but beat predicting no change between like cases. The others' mean misses were: HISS 0.36 eV (17%), r²SCAN 0.39 eV (18%). At the Si and Ge of a channel, its barriers counted from H₂ in the gas were on average 0.33 eV too low (21%), and its energies to free an H atom 0.48 eV too high (18%). Some of the measured barriers count from H₂ dissolved in the oxide, which could move that first error by 0.1 eV (6%) either way. Those are all in Si, SiGe, SiC or SiO₂, and no other material's, passivant's or step's energy was checked. In 162 cases drawn at random, a wider search from another seed found a top over 0.1 eV lower in r²SCAN for 11, by up to 1.05 eV (65% of its barrier). In 124 cases, VASP's r²SCAN barrier on the same structures differed by 0.01 eV on average (0.9%).", "notes": ["In r²SCAN another route's start, with the reactants placed otherwise, lies 0.14 eV under this one's, so the barrier from there is that much higher.", "The two paths differ in whether Zn46–O92 and In35–O65 change, so some of the functionals' spread may come from that."], "conventions": "The reaction energy is the end's less the start's. Each is this route's own local minimum, with the reactants or the products side by side, and their lowest form can lie well under it. Atoms keep their numbers in the clean stack, but for added ones and the site's own H, which follow those, and z runs across the layers. Each near atom is given in one periodic image, so a bond may cross the cell's edge. An IAO charge is an atom's charge in our DFT code's intrinsic atomic orbitals. This thin cell's gap is wider than the bulk's, so it can hold a carrier on atoms that it would leave in a thick layer.", "bonds_in_HSE06": {"broken": ["Zn46–O77", "O97–Al187", "Al160–H271", "Al165–O222", "O236–H272"], "formed": ["In35–O65", "Zn46–O136", "O97–Al160", "Al150–O236", "Al160–O222", "H271–H272"]}, "barrier_eV": {"HSE06": 0.81, "HISS": 0.88, "r²SCAN": 0.7}, "reverse_barrier_eV": {"HSE06": 0.72, "HISS": 0.91, "r²SCAN": 0.6}, "agreement_of_the_functionals": {"spread_of_the_barrier": "0.18 eV, or 22% of HSE06's barrier", "all_give_the_reaction_energy_one_sign": false}, "paths": {"HSE06": {"distance_along_it_angstrom": [0.0, 0.93, 2.34, 3.53, 4.58, 5.85, 6.82], "uncorrected_energy_eV": [0.0, 0.79, 0.42, 0.27, 0.12, 0.07, 0.02], "lengths_angstrom": {"In35–O65": [2.74, 2.76, 2.76, 2.75, 2.57, 2.43, 2.4], "Zn46–O77": [2.12, 2.12, 2.11, 2.09, 2.13, 2.6, 2.68], "Zn46–O136": [2.92, 2.95, 2.96, 3.03, 2.77, 2.18, 2.14], "O97–Al160": [3.7, 3.47, 2.9, 2.41, 1.99, 1.96, 1.95], "O97–Al187": [1.99, 2.04, 2.11, 2.61, 2.88, 2.85, 2.84], "Al150–O236": [2.79, 2.74, 2.12, 2.08, 2.08, 2.08, 2.07], "Al160–O222": [3.21, 2.93, 2.05, 1.95, 2.02, 2.05, 2.06], "Al160–H271": [1.6, 1.78, 2.4, 2.97, 3.45, 4.17, 4.8], "Al165–O222": [2.1, 2.2, 2.46, 2.65, 2.7, 2.74, 2.74], "Al166–H271": [2.71, 2.83, 3.12, 2.94, 2.73, 2.72, 3.03], "O194–H272": [2.36, 2.35, 2.29, 2.51, 2.89, 3.39, 3.94], "O236–H272": [0.97, 1.6, 2.67, 3.45, 3.86, 4.27, 4.68], "H271–H272": [1.75, 0.84, 0.75, 0.74, 0.75, 0.75, 0.75]}}, "r²SCAN": {"distance_along_it_angstrom": [0.0, 0.96, 2.28, 3.46, 4.59, 5.66, 6.9], "uncorrected_energy_eV": [0.0, 0.68, 0.41, 0.26, 0.11, 0.08, 0.02], "lengths_angstrom": {"Zn46–O77": [2.15, 2.14, 2.14, 2.12, 2.13, 2.47, 2.64], "Zn46–O92": [2.29, 2.3, 2.29, 2.32, 2.33, 2.46, 2.63], "Zn46–O136": [2.9, 2.94, 2.95, 3.0, 2.87, 2.28, 2.15], "O97–Al160": [3.69, 3.46, 2.94, 2.75, 1.99, 1.96, 1.94], "O97–Al187": [1.99, 2.05, 2.1, 2.22, 2.89, 2.84, 2.83], "Al150–O236": [2.8, 2.75, 2.15, 2.11, 2.1, 2.09, 2.09], "Al160–O222": [3.21, 2.94, 2.12, 1.95, 2.03, 2.07, 2.1], "Al160–H271": [1.6, 1.79, 2.36, 2.83, 3.44, 3.95, 4.74], "Al165–O222": [2.12, 2.22, 2.46, 2.6, 2.71, 2.73, 2.74], "Al166–H271": [2.7, 2.83, 3.11, 2.93, 2.72, 2.73, 3.0], "O194–H272": [2.37, 2.35, 2.31, 2.6, 2.88, 3.16, 3.91], "O236–H272": [0.98, 1.64, 2.65, 3.59, 3.85, 4.09, 4.65], "H271–H272": [1.72, 0.83, 0.75, 0.75, 0.75, 0.75, 0.75]}}}, "hydrogen's_vibrations_in_r²SCAN": {"moving_atoms_with_all_others_held": ["H271", "H272"], "harmonic_modes_per_cm": {"start": [590, 735, 840, 1074, 1847, 3343], "top": ["69i", 557, 1032, 1125, 1435, 2995], "end": [230, 416, 449, 463, 561, 4320]}, "zero_point_energy_to_add_eV": {"barrier": {"H": -0.08, "D": -0.056}, "reverse_barrier": {"H": 0.044, "D": 0.031}, "reaction_energy": {"H": -0.123, "D": -0.087}}}, "rates": {"about": "Estimates as (kT/h) exp(−barrier/kT), with any zero-point term above, and with no entropy or tunnelling. They are for atoms that already lie as at that end, so the supply of a reactant isn't in them. A barrier under 0.15 eV has none, nor has a path with no top between its ends, or an end that is held or that lies over a dip. The isotope ratio is from the harmonic partition functions of the modes above. An error of 0.1 eV is a factor of 18 at 125 °C, and of 6 at 400 °C.", "forward at 125 °C": {"log10_per_second": {"HSE06": 3.7, "HISS": 2.8, "r²SCAN": 5.1}, "spread_in_decades": 2.3, "rate_over_that_with_D_for_every_moving_H": 2.2}, "forward at 400 °C": {"log10_per_second": {"HSE06": 7.7, "HISS": 7.2, "r²SCAN": 8.5}, "spread_in_decades": 1.3, "rate_over_that_with_D_for_every_moving_H": 1.8}, "reverse at 125 °C": {"log10_per_second": {"HSE06": 3.2, "HISS": 0.8, "r²SCAN": 4.8}, "spread_in_decades": 4.0, "rate_over_that_with_D_for_every_moving_H": 1.3}, "reverse at 400 °C": {"log10_per_second": {"HSE06": 7.4, "HISS": 6.0, "r²SCAN": 8.3}, "spread_in_decades": 2.3, "rate_over_that_with_D_for_every_moving_H": 1.5}}, "electrons_in_HSE06": {"gap of amorphous In₃GaZn₂O₈, eV": 2.26, "start": {"iao_charges": {"H271": -0.25, "H272": 0.37, "Al160": 1.14, "Al166": 1.34, "O194": -0.91}}, "top": {"iao_charges": {"H271": -0.07, "H272": 0.19, "Al160": 1.34, "Al166": 1.35, "O194": -0.91}}, "end": {"iao_charges": {"H271": 0.05, "H272": -0.01, "Al160": 1.34, "Al166": 1.35, "O194": -0.91}}}, "ends_in_HSE06": {"start": [{"atom": "H271", "bonds_angstrom": {"Al160": 1.601}}, {"atom": "H272", "bonds_angstrom": {"O236": 0.973}}, {"atom": "Al160", "bonds_angstrom": {"H271": 1.601, "O89": 1.748, "O244": 1.787, "O194": 1.788}, "bond_angles_degrees": [97.8, 105.4, 105.4, 109.4, 119.6, 120.1]}, {"atom": "Al166", "bonds_angstrom": {"O209": 1.713, "O139": 1.732, "O208": 1.76, "O108": 1.929}, "bond_angles_degrees": [85.4, 92.6, 111.8, 114.1, 124.1, 125.3]}, {"atom": "O194", "bonds_angstrom": {"Al177": 1.781, "Al160": 1.788, "Al181": 1.813}, "bond_angles_degrees": [113.0, 121.0, 126.0]}], "end": [{"atom": "H271", "bonds_angstrom": {"H272": 0.748}}, {"atom": "H272", "bonds_angstrom": {"H271": 0.748}}, {"atom": "Al160", "bonds_angstrom": {"O89": 1.789, "O194": 1.813, "O244": 1.836, "O97": 1.949, "O222": 2.06}}, {"atom": "Al166", "bonds_angstrom": {"O209": 1.698, "O139": 1.713, "O208": 1.752, "O108": 1.898}, "bond_angles_degrees": [87.1, 99.3, 112.0, 116.3, 117.3, 120.1]}, {"atom": "O194", "bonds_angstrom": {"Al181": 1.762, "Al177": 1.8, "Al160": 1.813}, "bond_angles_degrees": [95.3, 121.6, 139.5]}]}, "near_atoms_in_HSE06_angstrom": {"start": {"H272": [0.3, 0.62, -0.22], "H271": [-0.59, -0.66, 0.57], "O236": [0.4, 1.27, -0.94], "Al160": [0.73, -1.45, 0.98], "Al151": [-1.1, 0.46, -2.03], "O194": [1.68, -0.05, 1.57], "O139": [-2.18, 0.95, -0.66], "O217": [0.06, -0.86, -2.39], "O208": [-0.36, 2.1, 1.57], "Al166": [-1.93, 1.68, 0.89], "O244": [1.32, -2.39, -0.42], "Al158": [1.77, 2.37, -0.6], "Al181": [0.7, 1.09, 2.58], "O255": [-1.48, -2.66, -0.93], "O135": [-0.34, -0.06, 3.38], "O89": [0.7, -2.58, 2.32], "O267": [3.16, 1.67, 0.22], "Al177": [3.4, 0.14, 1.13], "O209": [-3.02, 1.14, 2.1], "O108": [-1.92, 3.46, 0.15], "Al185": [-0.3, 3.9, 1.14], "O222": [3.89, -1.37, 0.45], "O123": [-4.01, -0.98, -0.47], "Al141": [-2.06, 3.21, -1.83], "Al150": [0.55, 2.85, -3.23], "O114": [1.79, 2.27, 3.23], "Al142": [-4.2, 0.83, -0.89], "Al165": [2.99, -3.11, -0.3], "In32": [-2.34, 0.25, 4.0], "O118": [-1.8, -3.83, 2.01], "O214": [4.42, 0.47, 2.51], "O257": [-1.96, -2.03, 4.33], "O97": [3.49, -3.89, 1.33], "O136": [-0.76, 4.63, 2.65], "Al187": [2.72, 5.32, 0.98], "O69": [-4.79, -2.37, 2.7], "Zn46": [1.69, 4.1, 4.14], "O65": [0.16, 3.89, 5.38], "O77": [3.05, 3.2, 5.5], "In35": [-1.59, 2.14, 6.56]}, "top, those over 0.1 Å from the start": {"H272": [0.0, 0.0, 0.0], "H271": [-0.43, -0.62, 0.37], "O236": [0.3, 1.25, -0.95], "Al160": [0.99, -1.5, 0.97], "Al158": [1.66, 2.27, -0.59], "Al165": [3.02, -3.22, -0.35]}, "end, those over 0.1 Å from the start": {"H272": [-1.97, -1.33, 1.62], "H271": [-2.67, -1.24, 1.36], "O236": [0.26, 1.54, -1.33], "Al160": [2.08, -1.9, 1.15], "O194": [1.78, -0.14, 1.47], "O139": [-2.24, 0.85, -0.62], "O208": [-0.37, 1.98, 1.43], "O244": [1.47, -2.6, -0.44], "Al158": [1.68, 2.26, -0.7], "Al181": [0.67, 0.89, 2.37], "O135": [-0.42, -0.12, 3.26], "O89": [1.01, -2.54, 2.43], "O267": [3.13, 1.76, 0.1], "Al177": [3.47, 0.38, 1.11], "O209": [-3.06, 1.33, 2.13], "O108": [-2.0, 3.46, 0.22], "Al185": [-0.38, 3.79, 1.07], "O222": [3.88, -1.15, 0.47], "Al150": [0.49, 2.71, -3.03], "O114": [1.66, 2.07, 3.2], "Al165": [3.01, -3.54, -0.57], "O118": [-1.66, -3.9, 2.04], "O214": [4.35, 0.69, 2.57], "O257": [-1.86, -2.07, 4.33], "O97": [3.3, -3.42, 1.25], "O136": [-0.64, 4.44, 2.71], "Al187": [2.51, 4.88, 0.93], "O69": [-4.73, -2.44, 2.66], "Zn46": [0.82, 3.55, 3.99], "O65": [-0.12, 3.81, 5.57], "O77": [2.96, 3.18, 5.57]}}, "other_routes_in_r²SCAN": ["Its top lies 0.14 eV under the given one's."], "run_times": ["r²SCAN relaxation in our DFT code (270 atoms): 64 s on 16 vCPUs (AMD EPYC).", "r²SCAN single point with a search for lower states in our DFT code, 4 runs (270 to 271 atoms): 129 to 206 s each on 16 vCPUs (AMD EPYC, Intel Xeon).", "sketches of the reaction's routes from a model of springs: 6 s on 2 vCPUs (AMD EPYC).", "searches for saddles and their ends with a learned potential, and not DFT (271 atoms): 100 s on one shared H100.", "r²SCAN single point in our DFT code, 4 runs (271 atoms): 40 to 68 s each on 16 vCPUs (AMD EPYC, Intel Xeon).", "r²SCAN relaxation of a reaction's end in our DFT code, 8 runs (271 atoms): 130 to 300 s each on 16 vCPUs (AMD EPYC, Intel Xeon).", "r²SCAN elastic band in our DFT code, 2 runs (271 atoms): 720 to 2,026 s each on 16 vCPUs (AMD EPYC).", "HSE06 relaxation in our DFT code (270 atoms): 32 s on one H200.", "HSE06 single point with a search for lower states in our DFT code (270 atoms): 598 s on 32 vCPUs (AMD EPYC).", "HSE06 relaxation of a reaction's end in our DFT code, 2 runs (271 atoms): 16 to 19 s each on one H200.", "HSE06 elastic band in our DFT code (271 atoms): 129 s on one H200.", "HSE06 single point with a search for lower states in our DFT code, 3 runs (271 atoms): 35 to 36 s each on one H200.", "HISS single point with a search for lower states in our DFT code, 3 runs (271 atoms): 52 to 61 s each on one H200.", "HISS single point with a search for lower states in our DFT code (270 atoms): 909 s on 32 vCPUs (Intel Xeon).", "r²SCAN displacements of hydrogen in our DFT code, 3 runs (271 atoms): 342 to 636 s each on 16 vCPUs (AMD EPYC, Intel Xeon)."]}